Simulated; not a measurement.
{"property": "core-level binding energies and their shifts (XPS)", "surface": "bare Ru(0001)", "species": "CoCp2 (bis(cyclopentadienyl)cobalt), adsorbed whole. 4 of its C are each bonded to 1 Ru of the surface.", "structure_from": "r²SCAN+rVV10 in our DFT code relaxed it, after a search with a learned potential. It's the lowest structure found in which the adsorbate stays whole, and its reactions, which may lead lower, weren't searched for. In that functional it lies at -1.91 eV from the clean slab and the free adsorbate.", "series": ["Core levels after adsorption of compounds of Co on bare Ru(0001), changing the ligands", "Core levels after adsorption of the compounds MCp2 on bare Ru(0001), changing the central atom M", "Core levels after adsorption of CoCp2 on the close-packed faces of bare metals, changing the metal", "Core levels after adsorption of CoCp2 on the metals, nitrides and oxides that meet in selective deposition, changing the surface", "Core levels after adsorption of CoCp2 on Ru(0001), changing how the surface is ended"], "slab": "The slab was cut from the bulk crystal, with 4 atomic layers. The lowest 2 are held at the bulk's places. Here its cell has 64 Ru, Co, 10 C and 10 H in all, on 1.01 nm², which makes 0.99 of the added species per nm².", "definition": "A binding energy is the energy that takes one electron out of that atom's core shell, with the other electrons relaxed and the nuclei held, as in the main line of an X-ray photoelectron spectrum (XPS). It counts from the Fermi level. For a shift from a gas, the clean face's work function is added. A shift is this line less the other, so that a positive one is a higher binding energy. Its initial-state part is the change in the depth of the shell's Kohn–Sham level without a hole, and its final-state part is the rest, which is negative where the hole is better screened. Satellites, multiplets and vibrations are left out.", "method": "Plane-wave PAW DFT in VASP 6.6.1, in r²SCAN, RPBE and PBEsol, all on that one structure, with a cutoff of 450 eV, real-space projectors, Gaussian smearing of 0.15 eV, a shifted 3×3 mesh, and the Coulomb kernel cut off across the vacuum. The PAW files are Ru, Co, C and H. Each energy is the difference of two self-consistent total energies, with and without the hole (ΔSCF). The hole is spherical and has no spin, and the rest of the core is frozen. The runs are spin-polarised, with a free moment. The electron goes to the Fermi level. Our own classical correction, for a charge and its mirror image with the calculated dipole, takes out the repulsion of the hole's periodic images. Where a run lost the species' moment, it was started again with a moment held at first and then freed, and the lower state is used, unless that start failed or strongly magnetised the slab. Charges are Bader's, from critic2, and count the hole's own. They're only a rough guide to a shift, since a hole makes its atom's basin swell, and the border between two atoms of one element moves easily. So a species' gain of Bader electrons overstates what the hole draws from the slab, most of all where its atom is bonded to the surface. A bond here is a distance within about 0.4 Å of the sum of two covalent radii.", "scale": "The calculation gives only differences, so each functional is made to match one measured line of each element, which no shift depends on: Co 2p3/2 at 778.06 eV from the Fermi level in CoTe₂ (as given by Shelke et al., 2025); C 1s at 290.84 eV in CH4 gas (as given by Wang and Chong, 2025); Ru 3d5/2 at 280 eV from the Fermi level in ruthenium (as given by the X-Ray Data Booklet).", "known_errors": "Our lab check was on faces of metals, clean and with atoms or small molecules. r²SCAN missed 19 measured shifts of the substrate's own top atoms by 0.07 eV on average, or 20% of their mean size (RPBE by 0.06 eV and PBEsol by 0.06 eV), and by 0.1 at most, and had the right sign in 15 of the 15 of 0.2 eV or more. It missed 34 binding energies by 0.20 eV on average, or 0.05% (RPBE by 0.26 eV and PBEsol by 0.27 eV), and by 0.7 at most. In a change of those from one species or surface to another it missed by 0.29 eV, or 23% of the changes' mean size. That met our own marks. It had no case like this one, with such a species on this sort of substrate, so these values' errors may be larger. A transition metal's own line in a compound is less sure: r²SCAN missed 6 measured shifts of Ti, Cr, Fe and Co between gases by 0.45 eV on average, or 18% (HSE06 by 0.30 eV). The scale of Co is set in a metallic crystal, and carries over to other materials less well. On such scales r²SCAN's binding energies of gases were off from measurements by -0.1 to +0.1 eV for Sn, -1.2 to -0.3 eV for Ti, -1.1 to -0.3 eV for Cr, +0.3 to +0.4 eV for Fe and +0.2 to +0.9 eV for Co (at most 0.3%), and no other element was tested. A distance between such a line and another element's has that error too, and shifts between like compounds should be surer. On the molecules by which we chose the PAW files, r²SCAN's shifts differed on average from those of all-electron PySCF, whose whole core relaxes, by 0.04 eV for Co (5%; 2 molecules; 0.17 eV in the final-state part alone), 0.05 eV for C (1%; 10 molecules; 0.03 eV in the final-state part alone) and 0.34 eV for Ru (5%; 3 molecules; 0.07 eV in the final-state part alone). In tests on Al, Cu or Ru, a line moved by 0.02 eV on average and 0.07 at most with the holes twice as far apart, at the same coverage (6 holes, in PBEsol); by 0.01 eV on average and 0.02 at most with a finer k-mesh (6 holes, in PBEsol); by 0.04 eV on average and 0.14 at most with a cutoff of 600 eV and exact projectors (6 holes, in r²SCAN). At the top of a tall species the holes' distance moved one by 0.11 eV. No thicker slab of a metal was tested. No shift of a surface species from a free molecule was checked against measurements, and such a one also has the error of the face's vacuum level. The lines are for this coverage, and include the field of the species in the other cells. In three PBEsol tests outside metals, a quarter of the coverage moved a line by 0.14 to 0.37 eV, or 14 to 27% of the species' change to the vacuum level. A line also depends on its structure: bonds 0.02 Å shorter moved one molecule's Hf 4f by 0.22 eV.", "substrate": {"about": "Its own lines are of a hole in a supercell of 96 atoms of the bulk crystal, at the slab's calculated lattice. The scales' crystals have lattices of their own, so even a pure metal's line can differ a little from the one that sets its scale.", "binding_energy_eV": {"Ru 3d5/2": {"r²SCAN": 279.99, "RPBE": 280.0, "PBEsol": 279.99}}, "clean_face's_work_function_eV": {"r²SCAN": 5.05, "RPBE": 4.87, "PBEsol": 5.17}, "work_function_with_the_species_in_r²SCAN_eV": 3.78}, "lines": [{"line": "Co 2p3/2", "atom": "Co1", "which_is": "Co in CoCp2, bonded to 10 C", "atoms_like_it_with_itself": 1, "bond_lengths_ang": {"C": "2.09 to 2.14"}, "height_over_the_clean_face's_outermost_heavy_atom_ang": 4.0, "doubt": "The atom has a moment, so its measured line is split by the hole's spin, and this is only about the mean of those parts.", "binding_energy_eV": {"r²SCAN": 778.36, "RPBE": 778.31, "PBEsol": 778.32}, "shifts": [{"from": "free CoCp(CO)2's Co bonded to 7 C", "eV": {"r²SCAN": -3.07, "RPBE": -3.16, "PBEsol": -2.93}, "initial-state_part_in_r²SCAN_eV": -0.08, "final-state_part_in_r²SCAN_eV": -2.99}], "in_r²SCAN": {"bader_charge_without_and_with_the_hole_e": [0.74, 0.6], "species'_gain_of_bader_electrons_with_the_hole": 1.0, "moment_without_and_with_the_hole_muB": [1.15, 0.78], "correction_for_the_hole's_images_already_included_eV": 0.0}}, {"line": "C 1s", "atom": "C2", "which_is": "C in CoCp2, bonded to H, 2 C and Co, and to Ru of the surface", "atoms_like_it_with_itself": 4, "bond_lengths_ang": {"H": [1.08], "C": [1.46, 1.47], "Co": [2.14], "surface Ru": [2.27]}, "height_over_the_clean_face's_outermost_heavy_atom_ang": 2.2, "binding_energy_eV": {"r²SCAN": 284.68, "RPBE": 284.78, "PBEsol": 284.88}, "shifts": [{"from": "free CH4's C bonded to 4 H", "eV": {"r²SCAN": -1.11, "RPBE": -1.19, "PBEsol": -0.79}, "initial-state_part_in_r²SCAN_eV": 3.09, "final-state_part_in_r²SCAN_eV": -4.2}], "in_r²SCAN": {"bader_charge_without_and_with_the_hole_e": [-0.2, -1.22], "species'_gain_of_bader_electrons_with_the_hole": 0.85, "range_of_the_like_atoms'_initial-state_shifts_from_this_one_eV": [-0.01, 0.28], "correction_for_the_hole's_images_already_included_eV": 0.0}}, {"line": "C 1s", "atom": "C3", "which_is": "C in CoCp2, bonded to H, 2 C and Co", "atoms_like_it_with_itself": 5, "bond_lengths_ang": {"H": [1.08], "C": [1.42, 1.43], "Co": [2.09]}, "height_over_the_clean_face's_outermost_heavy_atom_ang": 5.7, "doubt": "The hole draws much of an electron from the slab, although it lies over 4 Å above the surface. That state may be weak in a spectrum, whose main line would then lie higher.", "binding_energy_eV": {"r²SCAN": 284.41, "RPBE": 284.59, "PBEsol": 284.69}, "shifts": [{"from": "free CH4's C bonded to 4 H", "eV": {"r²SCAN": -1.38, "RPBE": -1.38, "PBEsol": -0.97}, "initial-state_part_in_r²SCAN_eV": 2.42, "final-state_part_in_r²SCAN_eV": -3.8}], "in_r²SCAN": {"bader_charge_without_and_with_the_hole_e": [-0.13, -1.25], "species'_gain_of_bader_electrons_with_the_hole": 0.82, "correction_for_the_hole's_images_already_included_eV": -0.12}}, {"line": "C 1s", "atom": "C4", "which_is": "C in CoCp2, bonded to H, 2 C and Co", "atoms_like_it_with_itself": 1, "bond_lengths_ang": {"H": [1.08], "C": [1.46, 1.46], "Co": [2.11]}, "height_over_the_clean_face's_outermost_heavy_atom_ang": 2.2, "binding_energy_eV": {"r²SCAN": 285.04, "RPBE": 285.09, "PBEsol": 285.19}, "shifts": [{"from": "free CH4's C bonded to 4 H", "eV": {"r²SCAN": -0.76, "RPBE": -0.88, "PBEsol": -0.47}, "initial-state_part_in_r²SCAN_eV": 3.57, "final-state_part_in_r²SCAN_eV": -4.33}], "in_r²SCAN": {"bader_charge_without_and_with_the_hole_e": [-0.22, -1.21], "species'_gain_of_bader_electrons_with_the_hole": 0.85, "correction_for_the_hole's_images_already_included_eV": 0.0}}, {"line": "Ru 3d5/2", "atom": "Ru5", "which_is": "surface Ru bonded to 9 Ru, and to 2 C of the species", "atoms_like_it_with_itself": 1, "bond_lengths_ang": {"Ru": "2.62 to 2.73", "species C": [2.43, 2.45]}, "height_over_the_clean_face's_outermost_heavy_atom_ang": 0.1, "binding_energy_eV": {"r²SCAN": 279.58, "RPBE": 279.61, "PBEsol": 279.63}, "shifts": [{"from": "the substrate's own line", "eV": {"r²SCAN": -0.41, "RPBE": -0.39, "PBEsol": -0.36}, "initial-state_part_in_r²SCAN_eV": -0.39, "final-state_part_in_r²SCAN_eV": -0.02}], "in_r²SCAN": {"bader_charge_without_and_with_the_hole_e": [0.03, -0.24], "moment_without_and_with_the_hole_muB": [0.11, 0.07], "correction_for_the_hole's_images_already_included_eV": 0.0}}, {"line": "Ru 3d5/2", "atom": "Ru6", "which_is": "surface Ru bonded to 9 Ru, and to C of the species", "atoms_like_it_with_itself": 2, "bond_lengths_ang": {"Ru": "2.58 to 2.75", "species C": [2.26]}, "height_over_the_clean_face's_outermost_heavy_atom_ang": 0.0, "binding_energy_eV": {"r²SCAN": 279.62, "RPBE": 279.64, "PBEsol": 279.66}, "shifts": [{"from": "the substrate's own line", "eV": {"r²SCAN": -0.37, "RPBE": -0.36, "PBEsol": -0.33}, "initial-state_part_in_r²SCAN_eV": -0.35, "final-state_part_in_r²SCAN_eV": -0.02}], "in_r²SCAN": {"bader_charge_without_and_with_the_hole_e": [0.06, -0.23], "correction_for_the_hole's_images_already_included_eV": 0.0}}], "agreement_of_the_functionals": {"shifts_whose_sign_they_agree_on": 6, "shifts_whose_sign_they_disagree_on": 0, "their_mean_span": "0.26 eV, or 22% of the shifts' mean size"}, "clean_face's_top_atoms'_binding_energies_in_r²SCAN_eV": ["Ru bonded to 9 Ru, 0.0 Å deep: 279.65", "Ru bonded to 12 Ru, 2.0 Å deep: 280.16"], "structure": {"about": "In Å, with z along the outward normal. The atoms with lines are numbered, and the rest of the species and the slab's nearest atoms follow.", "cell_ang": [[10.788, 0.0, 0.0], [-5.394, 9.343, 0.0], [0.0, 0.0, 23.0]], "atoms": ["Co1 0.00 0.00 0.00", "C2 1.20 -0.33 -1.74", "C3 0.67 0.96 1.73", "C4 0.02 -1.19 -1.74", "Ru5 0.01 1.64 -3.92", "Ru6 -1.36 -0.72 -3.97", "C 0.05 -1.25 1.67", "C -1.14 -0.46 1.70", "C -0.76 0.90 1.73", "C 1.16 -0.37 1.71", "H 0.09 -2.33 1.62", "H -2.15 -0.84 1.67", "H -1.43 1.75 1.73", "H 1.26 1.86 1.74", "H 2.20 -0.66 1.69", "C -1.18 -0.36 -1.74", "C -0.74 1.03 -1.67", "C 0.71 1.06 -1.67", "H -2.16 -0.71 -1.43", "H -1.38 1.87 -1.44", "H 1.33 1.91 -1.43", "H 2.18 -0.64 -1.43", "H 0.04 -2.26 -1.57", "Ru 1.38 -0.71 -3.96", "Ru 0.01 -3.10 -4.00", "Ru -2.68 0.06 -6.04", "Ru -1.34 -2.28 -6.05", "Ru 0.01 0.06 -6.05", "Ru -1.33 2.40 -6.04", "Ru 1.36 2.40 -6.04", "Ru -4.06 -0.72 -4.00", "Ru -1.34 3.98 -4.00", "Ru 1.36 3.98 -4.00", "Ru -2.71 -3.07 -4.00", "Ru 2.74 1.65 -4.01", "Ru -2.72 1.65 -4.01", "Ru -6.71 -0.72 -4.00", "Ru -2.67 6.27 -4.00"]}, "run_times": ["the ground state of a slab in VASP, in PBEsol and then RPBE and then r²SCAN (85 atoms): 4,098 s on 16 vCPUs (Intel Xeon).", "the ground state of a slab in VASP, in r²SCAN and then RPBE and then PBEsol (85 atoms): 3,311 s on 16 vCPUs (AMD EPYC).", "a core hole of a slab in VASP, in PBEsol and then RPBE and then r²SCAN, 6 runs (85 atoms): 3,856 to 8,551 s each on 16 vCPUs (AMD EPYC, Intel Xeon).", "a core hole of a slab in VASP, in r²SCAN and then RPBE and then PBEsol (85 atoms): 2,950 s on 16 vCPUs (AMD EPYC)."]}